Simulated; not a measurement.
{"material": "amorphous Ti₇₁Al₂₉ oxide", "nominal_atomic_percent": {"Al": 10.16, "O": 64.97, "Ti": 24.87}, "how_its_cells_were_made": "The learned potential PET-MAD-S 1.6 cooled 6 melts of about 99 atoms (starting temperature 3100 to 3400 K) at 68 to 75 K/ps, with its pressure corrected to DFT's, to 45% of their starting temperature, and then to 300 K in a few ps. VASP, in r²SCAN+rVV10 without spin, then relaxed each glass's atoms and volume at 0 K. Springs kept the hot anions from pairing. So fast a quench leaves more disorder than a real glass has, and the composition may really crystallise or unmix.", "cell": "Number 1 of 6. One cell's values scatter about the glass's.", "atoms_in_the_cell": {"Al": 10, "O": 65, "Ti": 25}, "structure": {"method": "A learned potential's quench, last relaxed in r²SCAN+rVV10 by our DFT code.", "cubic_cell_side_angstrom": 10.311, "positions_angstrom": {"Al": [[5.63, 8.86, 7.73], [2.21, 3.48, 8.54], [9.77, 8.14, 0.54], [9.37, 3.88, 1.66], [9.31, 6.91, 3.01], [1.83, 8.46, 2.71], [2.83, 4.81, 6.18], [1.78, 5.37, 3.38], [0.06, 3.01, 6.52], [2.91, 0.98, 9.57]], "O": [[1.38, 9.9, 3.68], [5.9, 2.64, 2.47], [1.52, 6.04, 6.36], [2.8, 0.44, 6.29], [9.75, 9.9, 0.56], [4.49, 4.64, 2.02], [6.48, 10.3, 1.98], [8.76, 0.19, 3.82], [6.66, 8.04, 4.4], [8.76, 7.35, 9.37], [5.63, 3.43, 9.78], [0.95, 4.32, 2.17], [2.17, 9.81, 8.89], [4.65, 0.76, 10.17], [7.42, 5.88, 5.85], [8.01, 0.62, 6.34], [2.47, 6.26, 2.01], [4.73, 7.0, 3.41], [2.92, 4.49, 4.39], [7.47, 8.66, 6.96], [3.28, 2.39, 2.63], [1.72, 3.51, 6.76], [8.51, 5.15, 2.99], [7.7, 5.26, 8.63], [4.51, 8.61, 6.29], [2.18, 7.67, 4.34], [0.3, 6.06, 4.01], [6.95, 9.3, 9.32], [8.33, 7.39, 1.51], [1.0, 7.39, 9.93], [9.46, 3.97, 5.39], [2.3, 3.75, 0.14], [7.47, 1.52, 9.28], [5.71, 0.42, 7.48], [0.3, 7.83, 2.13], [9.68, 6.93, 6.99], [4.72, 2.37, 5.15], [10.14, 2.57, 0.59], [5.91, 4.74, 4.21], [3.52, 4.66, 7.97], [3.63, 2.22, 8.48], [0.68, 2.15, 3.19], [4.54, 8.73, 9.21], [5.94, 7.01, 7.96], [7.88, 3.99, 0.48], [2.68, 7.32, 8.04], [6.45, 2.88, 7.38], [1.86, 1.02, 0.69], [0.29, 1.33, 5.96], [1.31, 1.79, 8.65], [3.62, 6.39, 10.13], [7.33, 2.57, 4.73], [6.34, 0.16, 4.53], [9.77, 0.06, 8.33], [1.14, 8.88, 6.39], [2.76, 8.77, 1.23], [4.31, 5.93, 6.14], [9.29, 3.06, 7.94], [3.95, 9.57, 3.75], [8.52, 2.52, 2.49], [5.33, 8.22, 1.41], [1.04, 5.03, 8.84], [9.84, 5.41, 0.65], [9.19, 8.02, 4.55], [6.2, 5.86, 0.79]], "Ti": [[6.21, 1.61, 5.89], [5.78, 9.64, 0.33], [1.75, 2.55, 1.73], [7.94, 4.41, 4.63], [4.2, 6.31, 8.23], [4.43, 3.36, 3.63], [1.45, 5.4, 0.5], [3.09, 9.16, 5.38], [2.82, 8.3, 9.83], [5.38, 1.9, 8.72], [1.3, 0.22, 7.23], [7.8, 3.36, 8.76], [7.33, 1.44, 3.09], [0.86, 6.64, 8.11], [0.19, 0.79, 4.15], [6.03, 3.95, 1.11], [7.86, 6.75, 7.53], [8.03, 6.04, 0.21], [5.53, 8.98, 3.21], [5.62, 6.35, 4.96], [0.53, 7.31, 5.37], [4.45, 6.44, 1.61], [7.86, 9.35, 5.12], [8.0, 0.1, 8.11], [0.12, 1.02, 10.06]]}}, "density": {"method": "The volume that VASP's r²SCAN+rVV10 gave after the learned potential's quench.", "known_error": "It was 4% from the measured density (root mean square) in 45 oxide glasses and dense films.", "g_per_cm3": 3.8}, "thermal_conductivity": {"method": "Calculated by the harmonic theory of Allen and Feldman, in r²SCAN+rVV10 without spin, by our plane-wave PAW DFT code. That relaxed the cell's atoms again at its volume, to 0.003 eV/Å, and found its force constants by perturbation theory, at 500 eV and Γ. They were interpolated to 4×4×4 wavevectors, with the long-ranged forces of the Born charges. A mode's diffusivity sums its couplings to the others by the heat flux, and we gave that sum's delta function a Gaussian's standard deviation of 1.3 meV, which is four spacings of the lower half of the modes. The modes have Bose–Einstein statistics, and the structure is frozen at every temperature. Anharmonicity, the long free paths of sound waves, any electrons' heat and a film's interfaces are left out.", "known_error": "It usually reads low, and it failed its check on films. For about 55 bulk oxide glasses at room temperature, it gave a median 0.8 of the measured value, and 0.65 to 1.1 for eight in ten. About a quarter of those were measured as diffusivities, which we multiplied by our own heat capacities. For 19 oxide and nitride films the median was 0.8 too, but that range was 0.5 to 1.6, and it predicted the changes between one laboratory's films no better than assuming none. In–Zn and In–Ga–Zn oxides read 0.45 to 0.75, and no oxide of Hf or Zr could be checked. Other temperatures are nearly unchecked, and the cold values can be much lower still, as Si₃N₄'s was at 100 K.", "at_300_k_w_per_m_k": 1.29, "along_x_y_and_z_at_300_k_w_per_m_k": [1.22, 1.31, 1.34], "by_temperature_w_per_m_k": {"100 K": 0.537, "150 K": 0.818, "200 K": 1.03, "250 K": 1.18, "300 K": 1.29, "400 K": 1.43, "500 K": 1.51, "600 K": 1.56}}, "dielectric_response": {"method": "Perturbation theory in r²SCAN+rVV10 by our DFT code, on a shifted 2×2×2 mesh, with the ions' part from the harmonic modes at Γ. One soft mode can dominate that part in a cell.", "known_error": "These weren't themselves checked against measurements. In 356 oxide cells both constants were a median 2% above those of a method in VASP, whose static constant erred by about 25% against measured oxides. That one was 1.6 to 1.8 times too high for five of nine films with much La or Zr, and only 0.4 to 0.6 of the four highest measured constants, those of Nb₂O₅, SrTa₂O₆, LaLuO₃ and a bismuth borate.", "electronic_dielectric_constant": 4.88, "static_dielectric_constant": 22.5, "mean_born_charges_e": {"Al": 3.35, "O": -2.43, "Ti": 4.98}}, "run_times": ["r²SCAN+rVV10 relaxation, perturbation theory with a field and Allen–Feldman sums in our DFT code (100 atoms): 474 s on 16 vCPUs (AMD EPYC)."]}